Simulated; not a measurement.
{"formula": "LiAlVF6", "space_group": "P-31c", "property": "refractive index and optical absorption", "method": {"name": "r²SCAN+U by independent particles, moved to HSE06's gap, without excitons, local fields, phonons or spin–orbit coupling", "program": "dft", "known_error": "We have no test on magnets, and in our tests on 54 other crystals with direct gaps over 1.2 eV, it missed the refractive index measured below the gap by 3% on average."}, "notes": ["In a magnet one shift for all transitions is crude, and those within an ion's own shell, which colour many such crystals, are missing.", "The onsets share the error of HSE06's gap. In our tests on 44 magnetic insulators of 3d metals, HSE06 missed the measured gap, mostly an edge of absorption, by 0.7 eV on average, and was usually too wide.", "The remaining notes are on the crystal's structure and ground state.", "In our tests on five chlorides and bromides, the gap in r²SCAN with a U was up to 1.5 eV too narrow. We have tested no fluoride, whose gap may be several eV too narrow.", "r²SCAN+U can choose the wrong magnetic order, or give one to a crystal that really has none."], "caution": "Some of these results are doubtful; see the notes after them.", "values": {"refractive_index_at_long_wavelengths": 1.45, "electronic_permittivity": 2.09, "refractive_index_at_589_nm": 1.45, "refractive_index_at_589_nm_by_polarisation": {"across c": 1.46, "along c": 1.44}, "birefringence_at_long_wavelengths": 0.018, "birefringence_at_589_nm": 0.018, "abbe_number": 98, "onset_of_direct_absorption_at_1_per_μm_eV": 6.32, "onset_above_band_gap_eV": 1.58, "onset_of_direct_absorption_at_10_per_μm_eV": 9.9, "direct_absorption_at_589_nm_per_μm": 0, "efficiency_of_an_ideal_solar_cell_0.5_μm_thick_by_direct_absorption_percent": 0.0}, "structure": {"cell": {"a": 5.098, "c": 8.643}, "sites": [["Li", "2b", 0, 0, 0], ["Al", "2c", "1/3", "2/3", 0.25], ["V", "2d", "2/3", "1/3", 0.25], ["F", "12i", 0.0398, 0.3679, 0.1335]], "relaxed_in": "r²SCAN+U (U = 1 eV on V)", "starting_structure": "a calculated one from the Alexandria database"}, "ground_state": {"method": "r²SCAN+U", "program": "dft", "energy_above_hull_meV_per_atom": 61, "magnetic_order": "antiferromagnetic", "kind_of_order_is_decided_in_this_method": false}, "notes_on_the_results": {"notes": ["Every transition is moved up by 0.97 eV, which makes the least direct gap 4.79 eV, as in HSE06. The band gap in HSE06 is 4.74 eV, and without phonons nothing is absorbed between the two.", "The transition across r²SCAN+U's least direct gap, at Γ, is forbidden or nearly so: its Kane energy 2|p|²/m is under 0.01 eV. No transition at that point up to 3.0 eV higher has a mean Kane energy of 1 eV.", "Direct absorption that is under 1 per μm, but can still matter in a thick piece, begins at the least direct gap of 4.79 eV.", "Some polarisation reaches 1 per μm at 6.29 eV, but from 6.50 to 7.06 eV none does, and only at 8.09 eV do they all. By axis, it is first reached at 8.09 eV across c and 6.29 eV along c. In between, the strongest absorption falls back to 0.77 per μm, at 6.52 eV.", "Up to 12 eV, the mean ε₂, smoothed by 0.1 eV, has a peak of 2.0 at 10.9 eV.", "A weaker band lies below the main absorption, and the onset at 1 per μm may be either's.", "The remaining notes are on the crystal's structure and ground state.", "The crystal lies 61 meV per atom above another structure of this formula, one built by analogy with a form of LiMnAlF₆, in space group P-31c too but with its atoms arranged differently.", "The magnetic order is undecided, since the lowest states are too close to rank with confidence.", "The gap depends on the order: in r²SCAN+U and on the same k-points, another state, with a net moment of 3.0 μB per formula unit, has a gap that is 0.15 eV narrower."]}, "run_times": {"this_property": ["HSE06 single point with band energies (18 atoms, 48 k-points, bands at 6 k-points, spin-polarised): 96 s on 16 vCPUs (Intel Xeon).", "r²SCAN+U single point with independent-particle optics (18 atoms, 320 k-points, 118 bands, k·p interpolation between the k-points, spin-polarised): 41 s on 16 vCPUs (AMD EPYC).", "r²SCAN+U single point with independent-particle optics (18 atoms, 320 k-points, 1 k-point for the optics, 39 empty bands, spin-polarised): 21 s on 16 vCPUs (AMD EPYC).", "Together these used 42 vCPU-minutes."]}}